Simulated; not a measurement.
{"material": "amorphous SiO₂/largely crystalline HfO₂ with an oxide layer of 75% Ti and 25% Be", "family": "dipole layers between amorphous silica and largely crystalline hafnia", "design": {"dopant": "Ti", "codopant": "Be", "share": 25}, "added_cations_1e14_per_cm2": {"Be": 1.81, "Ti": 5.44}, "method": "Learned potentials made this structure. NEP89 quenched the two films, and PET-MAD relaxed them, and then, with every mass set to 25 u, melted the middle of the stack at 5000 K, held it at 3200 K for 4.5 ps, cooled it to 1400 K in 9 ps and then to 100 K, and relaxed it. r²SCAN at 500 eV (PAW, Γ point, dipole correction) then relaxed it for up to 12 steps, towards 0.12 eV/Å. Atoms tagged 0 stayed where the potentials put them, and those tagged 2 moved as one body. The undoped stacks' and crystalline oxides' values were calculated beforehand in the DFT code, with the same PAW files. A threshold shift is the vacuum step of a blank, which is the same stack with a layer of HfO₂, less this stack's.", "check_against_measurements": "This method missed its check: for six elements, differences between mean shifts were 0.32 V off, where 0.25 was allowed and predicting no change gives 0.44. That supports a large change's direction, and not its size. The other quantities are unchecked. No measured shift was compared for Be. Measured with Ti alone, in other stacks: about +0.25 V for 1 nm of its oxide (Maeng et al., Applied Physics Letters 96, 082905, 2010).", "limits": "There is no silicon channel, gate metal or fixed charge, and the layer was put at the interface by hand. The potentials have no explicit long-range electrostatics. PET-MAD's energies favour large dipoles more than r²SCAN's do, so it probably exaggerates differences between layers. The slab's free faces can set its gap. The melt's height is fixed by an assumed volume for each oxide, which the added thickness mostly repeats.", "note": "This is one small glass. Its step scatters from glass to glass by 0.6 to 1.2 V, depending on the layer, so only the mean of many is a prediction. A state's shares are as the DFT code divides it among the atoms, and another division would give other shares.", "zero_of_the_shifts": "The blank only adds HfO₂ to HfO₂, which should shift nothing, yet its vacuum step lies 0.26 ± 0.05 V from that of the stack with no layer, for an unknown cause. So the zero of these shifts is unsure by about that much, and those from the blank were mostly more negative than the measured ones. This layer's mean shift is negative from the blank and positive from the stack with no layer, so the calculation doesn't show which way it moves a threshold.", "threshold_shift_of_all_cells_V": {"mean": -0.066, "standard_error": 0.066, "cells": 126, "mean_from_the_stack_with_no_layer": 0.199}, "r2SCAN": {"vacuum_step_hafnia_less_silica_eV": -1.02, "slab_gap_eV": 3.004, "highest_filled_state_shares": {"Si": 0.0, "O": 0.94, "Hf": 0.05, "Ti": 0.0, "Be": 0.0}, "lowest_empty_state_shares": {"Si": 0.02, "O": 0.2, "Hf": 0.01, "Ti": 0.77, "Be": 0.0}, "threshold_shift_V": -0.507, "largest_force_left_eV_per_angstrom": 0.117, "dopants": {"Be": {"effective_coordination_number": 2.91, "oxygen_bond_angstrom": 1.564, "share_of_its_oxygens_on_Si": 0.5, "share_of_its_oxygens_on_Hf": 0.33}, "Ti": {"effective_coordination_number": 4.15, "oxygen_bond_angstrom": 1.855, "share_of_its_oxygens_on_Si": 0.35, "share_of_its_oxygens_on_Hf": 0.62}}, "Si_O_Si_bridges": 42, "oxygens_on_one_Si": 12, "O_O_bonds": 0}, "structure_from_the_learned_potentials": {"cell_angstrom": [10.5, 10.5, 29.0], "elements": "Si Si O O Si O Si O Si Si O O O O O O Si O O Si O O Si O O O O O Si O O O O Si O O Si Si O O Si O Si Si O O Si Si O O O O O O Si O O O O O O O Si O O Si O Si Si O O Si O O O Hf Hf O Hf Hf O Hf Hf O O O O O O Hf O O O O O O O O O Hf Hf O O O Hf Hf O O O Hf O O O O Hf O Hf O O Hf Hf O Hf Hf Hf Hf O O O O O Hf O Hf O O O O O Hf O O O Hf Ti O Ti O Ti O O O O Ti O O Be O Be O Ti O O Ti O O", "tags": "1010111100011110001000011011000000011001111000111010100111000110000100011122122211121221221112212221211211121222212111221211212111222211212111221111111111111111111111", "positions_angstrom": [[9.884, 4.954, 11.244], [3.743, 7.962, 6.441], [1.034, 7.724, 12.6], [6.683, 7.696, 8.336], [1.527, 6.271, 13.043], [1.252, 7.813, 9.738], [6.167, 0.396, 12.68], [2.694, 5.6, 9.452], [7.82, 4.75, 7.494], [2.595, 2.684, 7.77], [5.491, 1.182, 6.607], [2.013, 9.778, 11.41], [2.993, 5.94, 12.386], [5.825, 2.011, 12.836], [6.011, 10.455, 11.103], [7.615, 5.301, 9.012], [2.109, 6.927, 8.75], [10.08, 1.79, 8.607], [6.303, 6.901, 10.725], [6.416, 6.373, 9.22], [4.412, 10.348, 8.569], [3.906, 3.559, 8.089], [4.159, 0.345, 7.033], [7.653, 0.16, 13.315], [5.222, 8.082, 12.843], [9.396, 4.462, 7.33], [2.526, 1.185, 13.154], [3.806, 1.142, 10.797], [6.806, 7.455, 6.724], [1.114, 6.364, 7.618], [6.284, 1.548, 9.104], [2.072, 2.208, 9.206], [2.573, 7.153, 5.589], [4.028, 4.717, 9.21], [5.128, 5.672, 8.558], [10.482, 3.836, 10.192], [10.121, 7.825, 9.829], [6.64, 1.864, 7.538], [7.368, 5.939, 6.468], [3.685, 3.559, 13.183], [0.632, 9.167, 12.062], [0.502, 5.19, 12.412], [8.239, 0.572, 14.797], [9.496, 8.738, 6.796], [3.752, 9.564, 6.141], [1.523, 3.654, 7.097], [2.356, 0.842, 11.514], [0.55, 2.383, 9.788], [4.345, 4.199, 10.707], [0.493, 5.216, 5.401], [5.542, 5.386, 12.641], [6.892, 3.44, 7.261], [7.51, 6.753, 13.187], [9.544, 8.254, 8.357], [1.056, 6.641, 6.026], [9.672, 6.372, 10.413], [9.925, 8.991, 10.96], [0.923, 1.586, 11.168], [3.296, 7.754, 8.005], [2.926, 1.389, 6.88], [8.011, 1.134, 7.141], [8.38, 9.755, 15.715], [4.088, 4.772, 12.217], [10.473, 7.84, 5.844], [5.292, 7.533, 6.108], [9.605, 1.288, 7.113], [10.063, 10.273, 6.731], [5.12, 0.622, 9.878], [0.107, 3.94, 6.393], [7.954, 8.522, 6.254], [10.096, 2.412, 6.004], [6.142, 6.927, 12.335], [8.738, 2.573, 19.628], [6.115, 4.473, 15.095], [1.982, 3.988, 21.782], [8.702, 0.487, 23.164], [2.719, 3.043, 16.852], [4.701, 7.493, 21.589], [3.455, 0.489, 23.174], [6.116, 2.239, 22.063], [4.929, 10.409, 13.683], [4.084, 7.769, 19.412], [4.381, 0.941, 19.41], [9.953, 3.992, 21.578], [0.653, 5.744, 19.969], [9.952, 0.49, 21.582], [4.751, 2.243, 23.54], [5.991, 8.658, 19.791], [4.701, 0.493, 21.586], [0.869, 5.739, 22.064], [2.401, 7.768, 17.84], [4.515, 3.763, 17.959], [8.867, 7.994, 18.59], [9.95, 7.491, 21.579], [1.982, 7.491, 21.784], [9.841, 3.414, 17.256], [10.0, 2.242, 23.538], [7.56, 9.24, 23.588], [7.559, 5.735, 23.593], [7.574, 4.863, 13.692], [6.116, 9.239, 22.066], [5.215, 7.048, 17.915], [3.547, 5.407, 16.237], [2.309, 2.24, 23.599], [0.294, 7.38, 18.813], [1.779, 9.945, 17.802], [3.303, 6.049, 19.917], [2.31, 9.24, 23.598], [7.371, 6.265, 17.034], [3.454, 7.49, 23.175], [7.231, 0.489, 21.772], [4.701, 3.997, 21.588], [1.981, 0.49, 21.785], [0.671, 9.336, 19.681], [0.868, 2.239, 22.067], [1.268, 2.526, 15.559], [5.535, 5.271, 16.773], [7.149, 1.598, 15.423], [10.0, 9.236, 23.538], [8.705, 7.486, 23.165], [7.2, 3.762, 19.447], [7.558, 2.237, 23.587], [9.699, 0.815, 19.576], [7.088, 7.139, 18.929], [0.868, 9.239, 22.067], [10.433, 3.964, 19.245], [7.232, 3.99, 21.773], [1.9, 3.951, 18.42], [5.583, 1.037, 17.718], [3.257, 2.249, 20.212], [7.228, 7.487, 21.78], [3.454, 3.989, 23.174], [10.0, 5.737, 23.535], [8.704, 3.987, 23.163], [0.002, 0.541, 17.717], [6.94, 3.688, 17.45], [4.751, 5.74, 23.55], [3.772, 8.118, 15.123], [2.308, 5.74, 23.594], [3.53, 4.136, 19.732], [8.664, 5.159, 19.009], [6.218, 5.563, 19.93], [4.753, 9.242, 23.544], [6.114, 5.737, 22.071], [9.16, 9.565, 17.347], [0.265, 8.66, 17.093], [8.984, 5.138, 16.872], [3.376, 9.684, 19.238], [4.239, 1.943, 13.754], [8.948, 4.828, 15.077], [0.236, 10.146, 13.288], [4.304, 2.31, 15.563], [8.212, 10.435, 18.621], [1.05, 0.78, 14.498], [1.809, 10.306, 15.684], [10.465, 6.023, 17.301], [10.253, 2.541, 16.042], [9.658, 1.436, 14.968], [4.561, 8.842, 13.96], [2.843, 1.285, 17.776], [2.697, 7.0, 15.957], [5.968, 2.268, 20.012], [8.572, 4.389, 11.998], [5.975, 2.263, 16.585], [0.656, 2.214, 19.988], [1.58, 6.337, 14.66]]}, "structure_after_r2SCAN": {"cell_angstrom": [10.5, 10.5, 29.0], "elements": "Si Si O O Si O Si O Si Si O O O O O O Si O O Si O O Si O O O O O Si O O O O Si O O Si Si O O Si O Si Si O O Si Si O O O O O O Si O O O O O O O Si O O Si O Si Si O O Si O O O Hf Hf O Hf Hf O Hf Hf O O O O O O Hf O O O O O O O O O Hf Hf O O O Hf Hf O O O Hf O O O O Hf O Hf O O Hf Hf O Hf Hf Hf Hf O O O O O Hf O Hf O O O O O Hf O O O Hf Ti O Ti O Ti O O O O Ti O O Be O Be O Ti O O Ti O O", "tags": "1010111100011110001000011011000000011001111000111010100111000110000100011122122211121221221112212221211211121222212111221211212111222211212111221111111111111111111111", "positions_angstrom": [[9.91, 4.926, 11.161], [3.743, 7.962, 6.441], [1.166, 7.68, 12.506], [6.683, 7.696, 8.336], [1.588, 6.207, 12.946], [1.24, 7.804, 9.724], [6.291, 0.289, 12.553], [2.697, 5.6, 9.45], [7.82, 4.75, 7.494], [2.595, 2.684, 7.77], [5.491, 1.182, 6.607], [2.009, 9.764, 11.232], [3.046, 5.86, 12.297], [5.951, 1.91, 12.65], [6.029, 10.323, 11.0], [7.615, 5.301, 9.012], [2.109, 6.927, 8.75], [10.08, 1.79, 8.607], [6.33, 6.877, 10.726], [6.416, 6.373, 9.22], [4.412, 10.348, 8.569], [3.906, 3.559, 8.089], [4.159, 0.345, 7.033], [7.813, 0.054, 13.089], [5.35, 8.006, 12.871], [9.396, 4.462, 7.33], [2.626, 1.066, 13.045], [3.85, 1.143, 10.766], [6.806, 7.455, 6.724], [1.114, 6.364, 7.618], [6.284, 1.548, 9.104], [2.072, 2.208, 9.206], [2.573, 7.153, 5.589], [4.028, 4.717, 9.21], [5.128, 5.672, 8.558], [10.542, 3.85, 10.106], [10.11, 7.796, 9.81], [6.64, 1.864, 7.538], [7.368, 5.939, 6.468], [3.741, 3.463, 13.101], [0.693, 9.099, 11.969], [0.514, 5.168, 12.334], [8.441, 0.449, 14.562], [9.496, 8.738, 6.796], [3.752, 9.564, 6.141], [1.523, 3.654, 7.097], [2.375, 0.81, 11.417], [0.555, 2.371, 9.78], [4.394, 4.152, 10.666], [0.493, 5.216, 5.401], [5.595, 5.314, 12.618], [6.892, 3.44, 7.261], [7.617, 6.615, 13.145], [9.544, 8.254, 8.357], [1.056, 6.641, 6.026], [9.663, 6.34, 10.357], [9.916, 8.934, 10.956], [0.938, 1.592, 11.166], [3.296, 7.754, 8.005], [2.926, 1.389, 6.88], [8.011, 1.134, 7.141], [8.627, 9.609, 15.438], [4.148, 4.703, 12.179], [10.473, 7.84, 5.844], [5.292, 7.533, 6.108], [9.605, 1.288, 7.113], [10.063, 10.273, 6.731], [5.145, 0.595, 9.852], [0.107, 3.94, 6.393], [7.954, 8.522, 6.254], [10.096, 2.412, 6.004], [6.229, 6.838, 12.338], [9.012, 2.357, 19.367], [6.244, 4.239, 14.945], [2.275, 3.77, 21.502], [8.995, 0.269, 22.883], [2.925, 2.807, 16.635], [4.994, 7.275, 21.308], [3.748, 0.271, 22.893], [6.409, 2.021, 21.783], [5.079, 10.34, 13.603], [4.333, 7.566, 19.198], [4.658, 0.723, 19.152], [10.246, 3.773, 21.297], [0.928, 5.528, 19.705], [10.245, 0.272, 21.301], [5.044, 2.024, 23.259], [6.253, 8.503, 19.559], [4.994, 0.275, 21.305], [1.162, 5.521, 21.783], [2.607, 7.535, 17.719], [4.724, 3.553, 17.697], [9.126, 7.793, 18.31], [10.243, 7.272, 21.298], [2.274, 7.273, 21.503], [10.044, 3.257, 17.027], [10.292, 2.024, 23.257], [7.852, 9.022, 23.307], [7.852, 5.517, 23.312], [7.689, 4.704, 13.575], [6.409, 9.021, 21.785], [5.462, 6.916, 17.688], [3.756, 5.286, 16.04], [2.602, 2.021, 23.318], [0.551, 7.184, 18.591], [2.044, 9.739, 17.573], [3.601, 5.82, 19.692], [2.603, 9.022, 23.318], [7.591, 6.073, 16.807], [3.747, 7.271, 22.895], [7.524, 0.271, 21.492], [4.994, 3.778, 21.308], [2.274, 0.271, 21.505], [0.908, 9.149, 19.432], [1.162, 2.021, 21.787], [1.442, 2.395, 15.357], [5.722, 5.102, 16.609], [7.337, 1.459, 15.178], [10.294, 9.017, 23.258], [8.998, 7.268, 22.884], [7.485, 3.558, 19.204], [7.851, 2.019, 23.306], [9.968, 0.594, 19.311], [7.338, 6.986, 18.686], [1.161, 9.02, 21.786], [10.694, 3.75, 18.998], [7.524, 3.771, 21.493], [2.142, 3.748, 18.188], [5.819, 0.818, 17.435], [3.546, 2.019, 19.982], [7.521, 7.269, 21.499], [3.747, 3.771, 22.894], [10.293, 5.518, 23.254], [8.997, 3.768, 22.882], [0.261, 0.323, 17.456], [7.152, 3.503, 17.242], [5.044, 5.522, 23.269], [3.87, 8.04, 15.067], [2.601, 5.522, 23.314], [3.764, 3.909, 19.488], [8.938, 4.965, 18.762], [6.501, 5.377, 19.652], [5.046, 9.024, 23.264], [6.407, 5.519, 21.79], [9.432, 9.368, 17.062], [0.548, 8.451, 16.836], [9.227, 4.992, 16.67], [3.629, 9.475, 19.0], [4.364, 1.832, 13.57], [9.122, 4.61, 14.876], [0.316, 10.054, 13.206], [4.483, 2.129, 15.363], [8.48, 10.223, 18.339], [1.217, 0.655, 14.377], [2.068, 10.17, 15.484], [10.73, 5.847, 17.058], [10.412, 2.486, 15.752], [9.819, 1.358, 14.76], [4.672, 8.795, 13.944], [3.09, 1.078, 17.56], [2.832, 6.836, 15.831], [6.244, 2.064, 19.732], [8.603, 4.278, 11.849], [6.176, 2.107, 16.362], [0.932, 1.987, 19.707], [1.674, 6.21, 14.553]]}, "run_times": ["melt and quench of 2 cells with the learned potential PET-MAD, 64 runs (166 atoms): 2,324 to 5,666 s each on 4 vCPUs (AMD EPYC, Intel Xeon).", "r²SCAN relaxation, 128 runs (166 atoms): 115 to 806 s each on 16 vCPUs (AMD EPYC, Intel Xeon).", "HSE06 single point, 4 runs (166 atoms): 637 to 804 s each on 16 vCPUs (AMD EPYC, Intel Xeon)."]}